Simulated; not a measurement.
{"material": "amorphous SiO₂/largely crystalline HfO₂ with an oxide layer of 50% Lu and 50% Sr", "family": "dipole layers between amorphous silica and largely crystalline hafnia", "design": {"dopant": "Sr", "codopant": "Lu", "share": 50}, "added_cations_1e14_per_cm2": {"Lu": 3.63, "Sr": 3.63}, "method": "Learned potentials made this structure. NEP89 quenched the two films, and PET-MAD relaxed them, and then, with every mass set to 25 u, melted the middle of the stack at 5000 K, held it at 3200 K for 4.5 ps, cooled it to 1400 K in 9 ps and then to 100 K, and relaxed it. r²SCAN at 500 eV (PAW, Γ point, dipole correction) then relaxed it for up to 12 steps, towards 0.12 eV/Å. Atoms tagged 0 stayed where the potentials put them, and those tagged 2 moved as one body. The undoped stacks' and crystalline oxides' values were calculated beforehand in the DFT code, with the same PAW files. A threshold shift is the vacuum step of a blank, which is the same stack with a layer of HfO₂, less this stack's.", "check_against_measurements": "This method missed its check: for six elements, differences between mean shifts were 0.32 V off, where 0.25 was allowed and predicting no change gives 0.44. That supports a large change's direction, and not its size. The other quantities are unchecked. No measured shift was compared for Lu. Measured with Sr alone, in other stacks: the most negative of five caps of unknown dose (Kirsch et al., Applied Physics Letters, 2008), whose shifts were 0.25 to 0.6 V in size (Sivasubramani et al., VLSI Symposium 2007).", "limits": "There is no silicon channel, gate metal or fixed charge, and the layer was put at the interface by hand. The potentials have no explicit long-range electrostatics. PET-MAD's energies favour large dipoles more than r²SCAN's do, so it probably exaggerates differences between layers. The slab's free faces can set its gap. The melt's height is fixed by an assumed volume for each oxide, which the added thickness mostly repeats.", "note": "This is one small glass. Its step scatters from glass to glass by 0.6 to 1.2 V, depending on the layer, so only the mean of many is a prediction. A state's shares are as the DFT code divides it among the atoms, and another division would give other shares.", "zero_of_the_shifts": "The blank only adds HfO₂ to HfO₂, which should shift nothing, yet its vacuum step lies 0.26 ± 0.05 V from that of the stack with no layer, for an unknown cause. So the zero of these shifts is unsure by about that much, and those from the blank were mostly more negative than the measured ones.", "threshold_shift_of_all_cells_V": {"mean": -0.801, "standard_error": 0.08, "cells": 128, "mean_from_the_stack_with_no_layer": -0.537}, "r2SCAN": {"vacuum_step_hafnia_less_silica_eV": -0.593, "slab_gap_eV": 3.921, "highest_filled_state_shares": {"O": 0.91, "Si": 0.0, "Hf": 0.01, "Lu": 0.06, "Sr": 0.02}, "lowest_empty_state_shares": {"O": 0.66, "Si": 0.14, "Hf": 0.03, "Lu": 0.03, "Sr": 0.14}, "threshold_shift_V": -0.908, "largest_force_left_eV_per_angstrom": 0.114, "dopants": {"Lu": {"effective_coordination_number": 5.17, "oxygen_bond_angstrom": 2.223, "share_of_its_oxygens_on_Si": 0.39, "share_of_its_oxygens_on_Hf": 0.56}, "Sr": {"effective_coordination_number": 5.07, "oxygen_bond_angstrom": 2.495, "share_of_its_oxygens_on_Si": 0.63, "share_of_its_oxygens_on_Hf": 0.37}}, "Si_O_Si_bridges": 44, "oxygens_on_one_Si": 9, "O_O_bonds": 0}, "structure_from_the_learned_potentials": {"cell_angstrom": [10.5, 10.5, 29.0], "elements": "O Si O O O O Si O O O Si O O O Si O O Si O Si O Si O O O Si O Si Si O Si Si O O O O Si O O O O O Si O O O O O Si Si Si Si O O O O O O O O Si O O Si Si Si O O Si O Si O O Hf O Hf Hf Hf Hf O Hf O Hf Hf O O Hf O Hf O Hf O Hf O O Hf O O O Hf O Hf O O O O O O O O O O Hf O O O O O O O O O O O Hf Hf Hf O Hf O O Hf O O O O Hf O Hf O Hf O O O O O Lu O Lu O O O Sr Lu O Lu O Sr O O Sr Sr", "tags": "010100001001101001000101011101000010001111011110110101011011111010010011112211221221121212112222111112212221122121222111122212211112121112222121111111111111111111", "positions_angstrom": [[2.121, 7.28, 5.409], [6.589, 9.455, 9.881], [10.264, 1.556, 8.144], [4.065, 3.539, 13.813], [2.691, 8.242, 7.898], [8.355, 8.876, 6.964], [4.831, 10.38, 6.293], [0.05, 10.174, 6.183], [5.426, 1.9, 12.007], [6.27, 8.581, 8.532], [0.687, 0.964, 6.92], [0.757, 2.482, 11.96], [1.672, 2.376, 9.733], [10.127, 7.461, 5.78], [0.745, 9.656, 12.593], [0.096, 8.623, 8.196], [5.405, 4.219, 6.559], [5.502, 4.718, 10.222], [1.073, 3.748, 7.749], [0.381, 2.865, 8.903], [3.674, 9.359, 5.714], [8.186, 2.816, 13.225], [3.021, 3.514, 5.886], [8.13, 9.178, 10.359], [0.8, 4.905, 5.425], [2.704, 8.628, 16.218], [1.176, 3.585, 14.831], [4.228, 2.951, 12.335], [0.868, 6.426, 5.993], [1.255, 9.266, 16.551], [1.425, 3.586, 6.174], [3.498, 0.993, 8.515], [4.831, 1.484, 5.819], [4.603, 10.494, 7.885], [6.483, 0.591, 9.971], [6.742, 6.724, 6.802], [9.913, 8.779, 6.734], [4.023, 2.496, 8.117], [3.311, 0.712, 10.109], [0.861, 5.311, 11.841], [7.616, 7.619, 12.411], [6.924, 3.665, 13.793], [6.857, 8.356, 7.046], [1.189, 10.482, 11.263], [1.342, 8.039, 12.396], [10.028, 3.743, 9.994], [4.242, 4.093, 11.118], [1.055, 6.288, 7.612], [0.787, 6.874, 11.353], [6.057, 7.356, 11.96], [1.317, 7.613, 8.501], [8.779, 8.407, 11.602], [0.813, 2.128, 5.771], [9.627, 9.35, 12.644], [2.126, 0.716, 7.663], [0.56, 6.338, 15.881], [3.004, 1.812, 12.327], [6.137, 9.443, 6.05], [6.485, 3.39, 10.101], [1.616, 7.161, 10.013], [1.948, 1.463, 11.051], [9.21, 4.026, 12.578], [4.14, 1.928, 16.076], [5.452, 5.758, 7.172], [6.615, 1.946, 10.91], [3.242, 7.932, 6.381], [4.287, 6.706, 6.565], [5.65, 8.697, 11.032], [4.372, 2.923, 6.574], [5.309, 5.519, 8.779], [10.498, 3.839, 11.589], [6.071, 5.949, 11.154], [9.396, 9.703, 17.91], [7.667, 5.754, 18.002], [2.554, 3.386, 21.57], [4.304, 4.8, 22.056], [4.26, 5.84, 18.147], [9.628, 3.163, 19.424], [4.303, 10.047, 22.069], [6.058, 5.912, 21.775], [6.007, 8.422, 19.458], [9.552, 3.382, 21.574], [0.803, 4.797, 22.056], [2.625, 8.675, 19.459], [2.924, 7.522, 17.475], [2.553, 0.66, 21.773], [9.514, 8.302, 19.457], [4.302, 8.673, 23.541], [0.708, 0.38, 17.955], [7.8, 3.424, 23.528], [4.507, 0.661, 17.6], [9.933, 4.328, 17.776], [9.554, 2.131, 23.158], [2.553, 8.634, 21.586], [4.3, 3.428, 23.527], [0.805, 10.045, 22.069], [7.782, 2.017, 19.825], [7.713, 7.28, 19.664], [3.007, 7.909, 14.808], [0.708, 5.927, 17.773], [5.995, 7.048, 17.754], [7.806, 4.798, 22.059], [0.803, 6.232, 23.587], [7.816, 9.783, 19.979], [4.304, 0.989, 23.586], [6.051, 3.387, 21.572], [6.051, 8.635, 21.586], [0.762, 4.51, 19.975], [7.86, 4.525, 19.671], [0.804, 0.988, 23.588], [0.806, 3.426, 23.526], [4.598, 5.585, 15.962], [2.554, 7.379, 23.165], [4.158, 2.119, 19.123], [7.809, 6.231, 23.589], [9.553, 0.654, 21.778], [6.056, 0.66, 21.775], [0.909, 7.341, 19.274], [6.327, 1.879, 17.694], [6.168, 9.846, 17.938], [0.732, 9.766, 19.898], [9.555, 5.91, 21.771], [9.552, 8.631, 21.584], [4.304, 6.233, 23.585], [5.996, 3.106, 19.42], [7.802, 10.045, 22.071], [6.054, 2.136, 23.156], [9.337, 6.943, 17.823], [2.501, 3.366, 19.49], [4.099, 9.555, 16.242], [9.386, 1.746, 17.83], [2.554, 2.136, 23.155], [4.399, 9.755, 19.984], [2.552, 5.912, 21.771], [2.686, 10.406, 18.297], [0.976, 2.045, 19.246], [7.793, 0.582, 18.421], [7.804, 0.986, 23.591], [9.555, 7.378, 23.165], [0.804, 8.673, 23.541], [6.056, 7.381, 23.167], [4.233, 7.271, 19.614], [7.799, 8.672, 23.542], [7.42, 7.635, 15.295], [2.492, 4.741, 17.935], [8.91, 2.067, 14.43], [10.047, 2.942, 15.995], [1.056, 1.464, 16.341], [5.406, 7.606, 15.59], [7.705, 4.697, 16.274], [1.528, 10.317, 13.801], [4.274, 4.564, 19.934], [9.62, 8.458, 15.783], [5.704, 3.686, 15.738], [7.932, 1.912, 11.853], [2.367, 1.929, 14.719], [9.736, 7.216, 11.083], [2.485, 5.544, 14.506], [5.122, 7.437, 13.239], [5.801, 4.46, 17.961], [8.296, 5.738, 14.234], [3.673, 9.358, 12.735]]}, "structure_after_r2SCAN": {"cell_angstrom": [10.5, 10.5, 29.0], "elements": "O Si O O O O Si O O O Si O O O Si O O Si O Si O Si O O O Si O Si Si O Si Si O O O O Si O O O O O Si O O O O O Si Si Si Si O O O O O O O O Si O O Si Si Si O O Si O Si O O Hf O Hf Hf Hf Hf O Hf O Hf Hf O O Hf O Hf O Hf O Hf O O Hf O O O Hf O Hf O O O O O O O O O O Hf O O O O O O O O O O O Hf Hf Hf O Hf O O Hf O O O O Hf O Hf O Hf O O O O O Lu O Lu O O O Sr Lu O Lu O Sr O O Sr Sr", "tags": "010100001001101001000101011101000010001111011110110101011011111010010011112211221221121212112222111112212221122121222111122212211112121112222121111111111111111111", "positions_angstrom": [[2.121, 7.28, 5.409], [6.568, 9.47, 9.86], [10.264, 1.556, 8.144], [4.067, 3.559, 13.701], [2.691, 8.242, 7.898], [8.355, 8.876, 6.964], [4.831, 10.38, 6.293], [0.05, 10.174, 6.183], [5.408, 1.879, 11.905], [6.27, 8.581, 8.532], [0.687, 0.964, 6.92], [0.747, 2.454, 11.908], [1.693, 2.394, 9.704], [10.127, 7.461, 5.78], [0.737, 9.653, 12.488], [0.096, 8.623, 8.196], [5.405, 4.219, 6.559], [5.507, 4.707, 10.192], [1.073, 3.748, 7.749], [0.381, 2.865, 8.903], [3.674, 9.359, 5.714], [8.152, 2.74, 13.081], [3.021, 3.514, 5.886], [8.122, 9.223, 10.303], [0.8, 4.905, 5.425], [2.66, 8.647, 15.957], [1.08, 3.589, 14.625], [4.226, 2.942, 12.24], [0.868, 6.426, 5.993], [1.202, 9.228, 16.334], [1.425, 3.586, 6.174], [3.498, 0.993, 8.515], [4.831, 1.484, 5.819], [4.603, 10.494, 7.885], [6.436, 0.595, 9.867], [6.742, 6.724, 6.802], [9.913, 8.779, 6.734], [4.023, 2.496, 8.117], [3.301, 0.697, 10.09], [0.823, 5.306, 11.81], [7.618, 7.622, 12.315], [6.879, 3.585, 13.604], [6.857, 8.356, 7.046], [1.132, 10.488, 11.155], [1.298, 8.044, 12.323], [10.024, 3.752, 9.967], [4.225, 4.08, 11.031], [1.055, 6.288, 7.612], [0.764, 6.864, 11.306], [6.052, 7.356, 11.898], [1.317, 7.613, 8.501], [8.776, 8.418, 11.518], [0.813, 2.128, 5.771], [9.616, 9.343, 12.574], [2.126, 0.716, 7.663], [0.517, 6.307, 15.67], [2.995, 1.817, 12.26], [6.137, 9.443, 6.05], [6.487, 3.389, 10.026], [1.634, 7.115, 9.987], [1.939, 1.442, 11.0], [9.184, 3.966, 12.506], [4.06, 1.958, 15.882], [5.452, 5.758, 7.172], [6.593, 1.935, 10.806], [3.242, 7.932, 6.381], [4.287, 6.706, 6.565], [5.639, 8.708, 11.006], [4.372, 2.923, 6.574], [5.309, 5.519, 8.779], [10.497, 3.821, 11.56], [6.08, 5.925, 11.135], [9.333, 9.66, 17.628], [7.636, 5.69, 17.763], [2.501, 3.342, 21.281], [4.251, 4.756, 21.767], [4.22, 5.806, 17.919], [9.565, 3.097, 19.173], [4.251, 10.003, 21.78], [6.005, 5.868, 21.487], [5.968, 8.373, 19.195], [9.5, 3.338, 21.285], [0.751, 4.753, 21.767], [2.597, 8.644, 19.174], [3.039, 7.617, 17.225], [2.5, 0.616, 21.484], [9.468, 8.267, 19.18], [4.25, 8.629, 23.252], [0.648, 0.339, 17.7], [7.747, 3.381, 23.24], [4.45, 0.63, 17.338], [9.82, 4.294, 17.546], [9.502, 2.087, 22.869], [2.5, 8.59, 21.297], [4.247, 3.384, 23.238], [0.752, 10.002, 21.78], [7.712, 1.946, 19.552], [7.681, 7.223, 19.418], [2.909, 7.852, 14.589], [0.624, 5.854, 17.551], [5.97, 6.988, 17.557], [7.753, 4.754, 21.77], [0.75, 6.188, 23.298], [7.749, 9.73, 19.679], [4.251, 0.945, 23.297], [5.998, 3.344, 21.283], [5.998, 8.591, 21.297], [0.705, 4.483, 19.68], [7.806, 4.464, 19.423], [0.752, 0.944, 23.299], [0.754, 3.382, 23.238], [4.576, 5.584, 15.76], [2.501, 7.335, 22.876], [4.096, 2.092, 18.846], [7.756, 6.188, 23.301], [9.501, 0.611, 21.489], [6.003, 0.616, 21.487], [0.893, 7.32, 18.966], [6.266, 1.837, 17.42], [6.091, 9.77, 17.613], [0.677, 9.73, 19.61], [9.502, 5.866, 21.483], [9.499, 8.587, 21.296], [4.251, 6.189, 23.296], [5.94, 3.051, 19.158], [7.75, 10.001, 21.782], [6.001, 2.092, 22.868], [9.29, 6.902, 17.583], [2.446, 3.334, 19.211], [4.003, 9.658, 15.808], [9.324, 1.699, 17.582], [2.502, 2.092, 22.866], [4.372, 9.736, 19.676], [2.5, 5.868, 21.482], [2.645, 10.386, 18.018], [0.926, 2.016, 18.978], [7.724, 0.528, 18.129], [7.751, 0.942, 23.302], [9.502, 7.334, 22.876], [0.751, 8.629, 23.252], [6.003, 7.337, 22.878], [4.191, 7.226, 19.398], [7.746, 8.628, 23.254], [7.386, 7.574, 15.152], [2.444, 4.735, 17.66], [8.841, 1.937, 14.263], [9.949, 2.931, 15.779], [0.976, 1.455, 16.113], [5.39, 7.61, 15.484], [7.684, 4.612, 16.035], [1.519, 10.334, 13.683], [4.215, 4.519, 19.656], [9.598, 8.396, 15.535], [5.632, 3.654, 15.527], [7.93, 1.852, 11.704], [2.289, 1.934, 14.535], [9.725, 7.226, 10.978], [2.457, 5.515, 14.342], [5.147, 7.418, 13.193], [5.767, 4.425, 17.72], [8.207, 5.7, 14.034], [3.732, 9.408, 12.881]]}, "run_times": ["melt and quench of 2 cells with the learned potential PET-MAD, 64 runs (162 atoms): 1,963 to 6,374 s each on 4 vCPUs (AMD EPYC, Intel Xeon).", "r²SCAN relaxation, 128 runs (162 atoms): 132 to 959 s each on 16 vCPUs (AMD EPYC, Intel Xeon).", "HSE06 single point, 4 runs (162 atoms): 443 to 1,154 s each on 16 vCPUs (AMD EPYC, Intel Xeon)."]}